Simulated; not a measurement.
{"formula": "Na4PoSe", "space_group": "P4/mmm", "property": "Bader charges", "method": {"name": "r²SCAN+rVV10, with Bader's analysis of the density", "program": "our DFT code", "known_error": "In our tests on over 100 crystals, our DFT code's and VASP's mean charges of an element differed by 0.01 e in the median, and by about 0.3 e at most, in perchlorates, where our DFT code's match a calculation with all the electrons."}, "notes": ["A Bader charge is not an oxidation state: in a salt it's usually smaller, and in an alloy it also counts how the atoms share the space.", "Our own script averages the atoms' charges, and gives any maximum of the density on a bond between two like atoms of a non-metal or metalloid to those atoms.", "The values leave out spin–orbit coupling.", "The remaining notes are on the crystal's structure and ground state.", "Nearly all the compounds of Po from which the hull is built are copies of like elements' compounds, so a missing competing phase is likelier than usual.", "Without spin–orbit coupling, the gap in r²SCAN+rVV10 of a compound of Pb, Bi or Po can be far wider than the real one, as it is in PbTe and Bi₂Te₃.", "With spin–orbit coupling a gap in r²SCAN+rVV10 is usually too narrow, so it needn't be nearer the real one than the gap without."], "structure": {"cell": {"a": 4.989, "c": 7.15}, "sites": [["Na", "4i", 0, 0.5, 0.2676], ["Po", "1a", 0, 0, 0], ["Se", "1d", 0.5, 0.5, 0.5]], "relaxed_in": "r²SCAN+rVV10", "starting_structure": "a guess, made by putting other elements into another crystal's structure, with its cell estimated from like compounds, by learned potentials and a fit to DFT's volumes"}, "values": {"mean_charges_e": {"Na": 0.82, "Po": -1.61, "Se": -1.67}, "mean_basin_volumes_Å3": {"Na": 11.1, "Po": 73.2, "Se": 59.2}}, "ground_state": {"method": "r²SCAN+rVV10", "program": "our DFT code", "energy_above_hull_meV_per_atom": 20, "magnetic_order": "none"}, "run_times": {"this_property": ["Our DFT code, r²SCAN+rVV10 single point with Bader charges (6 atoms, 216 k-points): 20 s on 4 vCPUs (Intel Xeon)."]}}